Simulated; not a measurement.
{"formula": "CsKBeBr4", "space_group": "P2_1/m", "property": "refractive index and optical absorption", "method": {"name": "r²SCAN+rVV10 by independent particles, moved to HSE06's gap, without excitons, local fields, phonons or spin–orbit coupling", "program": "dft", "known_error": "In our tests on 54 crystals with direct gaps over 1.2 eV, it missed the refractive index measured below the gap by 3% on average, while Abbe numbers were about a quarter too high, and absorption near the edge was often only half the measured."}, "notes": ["The onsets rest on HSE06's gap, which is too narrow in such halides, and leave out excitons, which lower a real edge and so take back part of that error. In our tests on five, that gap lay from 1.5 eV under the measured edge of absorption to 0.3 above it.", "The remaining notes are on the crystal's structure and ground state.", "The gap of a halide in r²SCAN+rVV10 is typically 25 to 35% too narrow, by our tests."], "structure": {"cell": {"a": 6.553, "b": 7.272, "c": 9.724, "beta": 106.2}, "sites": [["Cs", "2e", 0.2444, 0.25, 0.3982], ["K", "2e", 0.6697, 0.25, 0.9707], ["Be", "2e", 0.1282, 0.25, 0.7848], ["Br", "2e", 0.1789, 0.25, 0.02], ["Br", "2e", 0.7928, 0.25, 0.6667], ["Br", "4f", 0.2817, 0.0027, 0.7323]], "relaxed_in": "r²SCAN+rVV10", "starting_structure": "a calculated one from the Alexandria database"}, "values": {"refractive_index_at_long_wavelengths": 1.73, "electronic_permittivity": 2.99, "refractive_index_at_589_nm": 1.76, "birefringence_at_long_wavelengths": 0.009, "birefringence_at_589_nm": 0.009, "abbe_number": 40, "onset_of_direct_absorption_at_1_per_μm_eV": 6.14, "onset_above_band_gap_eV": 0.23, "onset_of_direct_absorption_at_10_per_μm_eV": 6.84, "direct_absorption_at_589_nm_per_μm": 0, "efficiency_of_an_ideal_solar_cell_0.5_μm_thick_by_direct_absorption_percent": 0.0}, "ground_state": {"method": "r²SCAN+rVV10", "program": "dft", "energy_above_hull_meV_per_atom": 0, "magnetic_order": "none"}, "notes_on_the_results": {"notes": ["Every transition is moved up by 0.55 eV, which makes the least direct gap 5.94 eV, as in HSE06. The band gap in HSE06 is 5.91 eV, and without phonons nothing is absorbed between the two.", "The transition across r²SCAN+rVV10's least direct gap, at Γ, is allowed: its Kane energy 2|p|²/m is 1.95 eV, as a mean over polarisations.", "Some polarisation reaches 1 per μm at 5.98 eV, and at 6.26 eV all of them do, a spread of 0.29 eV. The first polarisation lies along b and the last at 37° from c, 90° apart.", "Up to 13 eV, the mean ε₂, smoothed by 0.1 eV, has peaks of 4.7 at 8.0 eV and 5.3 at 9.5 eV."]}, "run_times": {"this_property": ["HSE06 single point with band energies (14 atoms, 12 k-points, bands at 7 k-points): 13 s on 16 vCPUs (AMD EPYC).", "r²SCAN+rVV10 single point with independent-particle optics (14 atoms, 40 k-points, 126 bands, k·p interpolation between the k-points): 73 s on 4 vCPUs (Intel Xeon).", "r²SCAN+rVV10 single point with independent-particle optics (14 atoms, 40 k-points, 1 k-point for the optics, 42 empty bands): 37 s on 4 vCPUs (Intel Xeon).", "Together these used 11 vCPU-minutes."]}}